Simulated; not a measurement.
{"formula": "Mn2Ni3Pt2", "space_group": "C2/m", "property": "magnetocrystalline anisotropy and orbital moments", "method": {"name": "r²SCAN with spin–orbit coupling, in the projected form, by second variation, summed by tetrahedra", "program": "dft", "known_error": "On 20 ferromagnetic metals in our tests, given their measured structures and orders, it had the measured easy direction for 16 and the anisotropy constant within a factor of two for 10, but another order can reverse its sign. r²SCAN has no unique form for spins that can tilt. On 60 random magnets with small cells, in the DFT code but with smearing, older PAW data and coarser k-meshes, the spin–orbit part in its multicollinear form, which we trust less, differed from the projected form's by a median of 21%, and had the other sign for 6. In the projected form, second variation came within 10% of self-consistent runs for 56 of the 58 of those that had both."}, "notes": ["With so heavy an element, second variation can be a third off a self-consistent result.", "The anisotropy is for 0 K, and includes the dipolar energy. We haven't tested the orbital moments against measurements.", "The remaining notes are on the crystal's structure and ground state.", "r²SCAN can give a metal moments that are too large, or that the real one lacks, and can choose the wrong order."], "values": {"anisotropy_constant_MJ_per_m3": 3.05, "anisotropy_energy_meV_per_magnetic_atom": 0.34, "easy_axis": "b", "hard_axis": "[0.09 0 1]", "direction_is_clear_of_the_k_point_error": true, "orbital_moments_μB": {"spins along b": {"Mn": 0.035, "Ni1": 0.015, "Ni2": 0.037, "Pt": 0.009}, "spins along [1 0 0.03]": {"Mn": 0.03, "Ni1": -0.015, "Ni2": 0.034, "Pt": 0.035}}}, "structure": {"cell": {"a": 8.312, "b": 3.697, "c": 5.936, "beta": 98.2}, "sites": [["Mn", "4i", 0.2921, 0, 0.8493], ["Ni", "2a", 0, 0, 0], ["Ni", "4i", 0.1381, 0, 0.4304], ["Pt", "4i", 0.4232, 0, 0.281]], "relaxed_in": "r²SCAN", "starting_structure": "a calculated one from the Alexandria database"}, "ground_state": {"method": "r²SCAN", "program": "dft", "energy_above_hull_meV_per_atom": 103, "magnetic_order": "antiferromagnetic"}, "notes_on_the_results": {"notes": ["In the calculated order, spins are parallel out to 2.60 Å, and opposed in all of the Mn–Ni2 pairs at 2.63 Å and in none of the Ni1–Ni2 pairs at 2.65 Å. An element's sites are numbered as they come in the structure. The real crystal's pattern can be another.", "Spin–orbit coupling is added to the collinear state by second variation. In r²SCAN the spin moments within atomic spheres are Mn ±3.79, Ni1 ±0.59, Ni2 ±0.57, Pt ±0.08 μB. The magnetic atoms are taken to be those of Mn, Ni1 and Ni2.", "The easiest direction is b. Spins along [1 0 0.03] cost 0.343 meV per magnetic atom more, and along [0.09 0 1], the hardest, 0.526. The barrier between the first two is K = 3.05 MJ/m³, to within about 0.11 from the k-points and how they are summed.", "In meV per magnetic atom, the energy along [1 0 0.03] less that along b is made of +0.302 from spin–orbit coupling in second variation with smearing, +0.026 from removing the smearing and +0.016 from the dipolar fields between the atoms (without a sample's shape). Half the change in each element's spin–orbit energy is Mn +0.111, Ni +0.033, Pt +0.178. That splits what two elements cause together equally between them, and would add up to the first part if second order were exact.", "Orbital moments are means over a site's atoms, projected on orthogonalised (Löwdin) atomic orbitals, in second variation, and positive where parallel to the atom's spin.", "The dipolar part is summed over the spin density of the run without spin–orbit coupling. It leaves out each atom's field on itself, taking an atom to be all the points that lie nearest to it.", "In its projected form, r²SCAN sees the spin density only along the direction that is being tested, so a tilt of the spins away from that direction has no exchange field.", "The finest k-mesh has 2,016 points. The directions' energies are summed on it by tetrahedra, which have no smearing but converge more slowly with the k-mesh. The density, the spin and orbital moments and the elements' shares have a Gaussian smearing of 0.1 eV. The PAW data and the cutoff, of 627 eV, are the defaults of the DFT code."]}, "run_times": {"this_property": ["r²SCAN single point (14 atoms, 252 k-points, spin-polarised): 42 s on 8 vCPUs (Intel Xeon).", "NumPy and SciPy, dipolar sum over the spin density: 5 s on 8 vCPUs (Intel Xeon).", "r²SCAN single point with force-theorem magnetic anisotropy, continued from the converged state (14 atoms, 252 k-points, 2,016-point k-mesh for the non-self-consistent bands, spin-polarised): 15 min on 8 vCPUs (Intel Xeon).", "Together these used 2.1 vCPU-hours."]}}